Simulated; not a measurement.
{"material": "amorphous Al₀.₆Y₀.₄O₁.₅ on 3C-SiC", "family": "amorphous insulators on silicon, germanium and other cubic channels", "design": {"channel": "3C-SiC", "host": "Al", "guest": "Y", "share": 0.4, "nitrogen": 0}, "what": "one periodic stack of amorphous Al₀.₆Y₀.₄O₁.₅ and 3C-SiC(001), with two interfaces", "formula": "Al22Y14C60O74Si70", "method": "A stack is periodic, with two abrupt interfaces on 3C-SiC(001), and has no native oxide, interlayer, hydrogen or fixed charge. Both of the channel's faces end in Si. The insulator has just enough extra anions to take the electrons of the faces' cut bonds. The insulator was melted and quenched between the faces by the learned potential PET-MAD, with every mass set to 25 u, under restraints that keep the channel whole, its back bonds free of anions, the anions apart and the film unpolarised. Then r²SCAN relaxed it for up to about eight steps at one k-point, with the channel's inner planes held, and lined up the two sides by the potentials at their atoms. The insulator's edges are medians over 6 cells of the glass alone, which PET-MAD quenched and r²SCAN relaxed. They are from PBE0 with 1/ε∞ of exact exchange, in one snapshot of PET-MAD's zero-point and 300 K vibrations. The channel's edges are HSE06's at r²SCAN's lattice, with the valence edge raised as spin–orbit coupling raises r²SCAN's. The code is our DFT code, but for the channel's lattice and spin–orbit shift and the glass's ε∞, which are VASP's.", "check_against_measurements": {"summary": "This method failed its check, against internal photoemission from one group on 12 channels and photoemission from seven groups on silicon. Between channels, a change in the insulator's conduction edge over the channel's valence edge was 0.68 eV off (root mean square), where 0.5 was allowed and predicting no change gives 0.70. A change of insulator was 0.69 eV off for electrons, against 0.64, and 0.87 for holes, against 0.92. Without silica, both were about twice as far off as predicting no change. Against internal photoemission, the conduction edges of insulators other than silica lay 0.5 eV too low on silicon, on average, and 0.5 eV too high on germanium. Barriers for holes were 0.7 eV too high on average, and Al₂O₃'s and HfO₂'s on silicon 0.9 to 2.3 eV too high. Nine of the alloy channels weren't compared, SiGe among them. The channel's gap, which the barrier for electrons subtracts, is unchecked, as are the density, the permittivity and the bonds.", "properties": {}}, "caveats": ["The potential feels no long-range field, and it sets where the ions near the interface end up, and so the interface's dipole. Melting eight pairs again in r²SCAN moved their mean barriers by up to 0.7 eV, and the standard errors leave that out.", "A stack has a gap if r²SCAN gives it over 0.3 eV at its one k-point. The others are averaged in, and the mean is unsound if they are the majority.", "By our own rule, a cell is partly crystallised if its cations' strongest Bragg peak is over half a perfect crystal's. Glassy ones have 0.15 to 0.4 of it, and some lie between.", "The hybrid's gaps of these glasses can miss those of real films by about 2 eV either way. Silica's is 9.9 eV against a measured 8.9 (Afanas'ev and Stesmans, 2000)."], "this_stack": {"electron_barrier_ev": 2.497, "hole_barrier_ev": 1.917, "r2scan_gap_at_one_k_point_ev": 2.647}, "mean_of_all_stacks": {"electron_barrier_ev": 2.871, "hole_barrier_ev": 1.544, "percent_with_a_gap": 100.0}, "partly_crystallised": false, "strongest_bragg_peak_of_the_cations": 0.285, "mean_atom_of_the_channel_faces": {"bonds_to_insulator_anions": 2.05, "bonds_to_insulator_cations": 0.0, "bonds_along_the_face": 0.0, "share_with_under_four_bonds": 0.0}, "largest_force_left_ev_angstrom": 0.052, "quench_ps": 13.8, "structure_from_learned_potential": {"lattice_angstrom": [[8.708, 4.354, 0.0], [-4.354, 8.708, 0.0], [0.0, 0.0, 30.042]], "sites_fractional": [["Si", 0.9693, 0.9954, 0.4337], ["Si", 0.324, 0.1184, 0.4438], ["Si", 0.2086, 0.4206, 0.4447], ["Si", 0.5059, 0.4987, 0.4291], ["Si", 0.4217, 0.7972, 0.4387], ["Si", 0.697, 0.8985, 0.4289], ["Si", 0.6136, 0.2017, 0.4293], ["Si", 0.8934, 0.2956, 0.43], ["Si", 0.7836, 0.5931, 0.4306], ["Si", 0.0618, 0.7031, 0.4405], ["C", 0.2514, 0.2562, 0.4052], ["C", 0.3472, 0.9518, 0.4062], ["C", 0.4521, 0.6522, 0.3973], ["C", 0.5552, 0.3495, 0.3955], ["C", 0.65, 0.0494, 0.3951], ["C", 0.7454, 0.7462, 0.3958], ["C", 0.8453, 0.4475, 0.3963], ["C", 0.9451, 0.147, 0.3962], ["C", 0.0391, 0.8493, 0.4004], ["C", 0.1477, 0.5587, 0.4042], ["Si", 0.1029, 0.2, 0.3644], ["Si", 0.1972, 0.9003, 0.3658], ["Si", 0.2966, 0.6031, 0.3638], ["Si", 0.3974, 0.3004, 0.3631], ["Si", 0.495, 0.9997, 0.3627], ["Si", 0.5973, 0.6994, 0.3602], ["Si", 0.7006, 0.3996, 0.3595], ["Si", 0.7993, 0.0995, 0.3597], ["Si", 0.8977, 0.7983, 0.3611], ["Si", 0.002, 0.501, 0.3633], ["C", 0.15, 0.05, 0.3261], ["C", 0.45, 0.15, 0.3261], ["C", 0.35, 0.45, 0.3261], ["C", 0.65, 0.55, 0.3261], ["C", 0.55, 0.85, 0.3261], ["C", 0.85, 0.95, 0.3261], ["C", 0.75, 0.25, 0.3261], ["C", 0.05, 0.35, 0.3261], ["C", 0.95, 0.65, 0.3261], ["C", 0.25, 0.75, 0.3261], ["Si", 0.0, 0.0, 0.2899], ["Si", 0.3, 0.1, 0.2899], ["Si", 0.2, 0.4, 0.2899], ["Si", 0.5, 0.5, 0.2899], ["Si", 0.4, 0.8, 0.2899], ["Si", 0.7, 0.9, 0.2899], ["Si", 0.6, 0.2, 0.2899], ["Si", 0.9, 0.3, 0.2899], ["Si", 0.8, 0.6, 0.2899], ["Si", 0.1, 0.7, 0.2899], ["C", 0.25, 0.25, 0.2536], ["C", 0.35, 0.95, 0.2536], ["C", 0.45, 0.65, 0.2536], ["C", 0.55, 0.35, 0.2536], ["C", 0.65, 0.05, 0.2536], ["C", 0.75, 0.75, 0.2536], ["C", 0.85, 0.45, 0.2536], ["C", 0.95, 0.15, 0.2536], ["C", 0.05, 0.85, 0.2536], ["C", 0.15, 0.55, 0.2536], ["Si", 0.1, 0.2, 0.2174], ["Si", 0.2, 0.9, 0.2174], ["Si", 0.3, 0.6, 0.2174], ["Si", 0.4, 0.3, 0.2174], ["Si", 0.5, 1.0, 0.2174], ["Si", 0.6, 0.7, 0.2174], ["Si", 0.7, 0.4, 0.2174], ["Si", 0.8, 0.1, 0.2174], ["Si", 0.9, 0.8, 0.2174], ["Si", 1.0, 0.5, 0.2174], ["C", 0.15, 0.05, 0.1812], ["C", 0.45, 0.15, 0.1812], ["C", 0.35, 0.45, 0.1812], ["C", 0.65, 0.55, 0.1812], ["C", 0.55, 0.85, 0.1812], ["C", 0.85, 0.95, 0.1812], ["C", 0.75, 0.25, 0.1812], ["C", 0.05, 0.35, 0.1812], ["C", 0.95, 0.65, 0.1812], ["C", 0.25, 0.75, 0.1812], ["Si", 0.0, 0.0, 0.1449], ["Si", 0.3, 0.1, 0.1449], ["Si", 0.2, 0.4, 0.1449], ["Si", 0.5, 0.5, 0.1449], ["Si", 0.4, 0.8, 0.1449], ["Si", 0.7, 0.9, 0.1449], ["Si", 0.6, 0.2, 0.1449], ["Si", 0.9, 0.3, 0.1449], ["Si", 0.8, 0.6, 0.1449], ["Si", 0.1, 0.7, 0.1449], ["C", 0.25, 0.25, 0.1087], ["C", 0.35, 0.95, 0.1087], ["C", 0.45, 0.65, 0.1087], ["C", 0.55, 0.35, 0.1087], ["C", 0.65, 0.05, 0.1087], ["C", 0.75, 0.75, 0.1087], ["C", 0.85, 0.45, 0.1087], ["C", 0.95, 0.15, 0.1087], ["C", 0.05, 0.85, 0.1087], ["C", 0.15, 0.55, 0.1087], ["Si", 0.0963, 0.1988, 0.071], ["Si", 0.1974, 0.902, 0.0724], ["Si", 0.3029, 0.6002, 0.0725], ["Si", 0.404, 0.3016, 0.0714], ["Si", 0.4993, 0.0025, 0.0739], ["Si", 0.598, 0.7027, 0.0742], ["Si", 0.6984, 0.3996, 0.0704], ["Si", 0.8035, 0.1021, 0.0702], ["Si", 0.9019, 0.8001, 0.0741], ["Si", 0.0001, 0.4991, 0.0736], ["C", 0.1434, 0.0488, 0.0327], ["C", 0.4504, 0.1483, 0.0368], ["C", 0.3598, 0.4545, 0.0328], ["C", 0.6468, 0.558, 0.037], ["C", 0.5487, 0.8529, 0.0386], ["C", 0.8544, 0.9443, 0.0365], ["C", 0.7534, 0.2521, 0.0289], ["C", 0.0497, 0.3539, 0.0354], ["C", 0.9529, 0.6507, 0.0385], ["C", 0.2503, 0.7503, 0.0375], ["Si", 0.9997, 0.9692, 0.9952], ["Si", 0.2992, 0.1059, 0.0007], ["Si", 0.2047, 0.3988, 0.0023], ["Si", 0.5039, 0.5363, 0.995], ["Si", 0.3946, 0.8183, 0.0035], ["Si", 0.7012, 0.8955, 0.0044], ["Si", 0.5977, 0.1756, 0.9965], ["Si", 0.9056, 0.3359, 0.993], ["Si", 0.7986, 0.6129, 0.0056], ["Si", 0.1058, 0.6868, 0.0025], ["Al", 0.179, 0.3801, 0.7123], ["O", 0.8274, 0.9429, 0.4588], ["O", 0.6612, 0.709, 0.5611], ["O", 0.0581, 0.0463, 0.4734], ["O", 0.7216, 0.2376, 0.8995], ["Al", 0.0185, 0.4092, 0.5178], ["Al", 0.8842, 0.161, 0.9139], ["O", 0.0598, 0.8217, 0.9744], ["O", 0.4139, 0.9375, 0.7963], ["O", 0.5246, 0.7285, 0.8505], ["O", 0.9619, 0.3701, 0.8459], ["O", 0.4771, 0.7735, 0.7128], ["Y", 0.3878, 0.0977, 0.6661], ["O", 0.4006, 0.3873, 0.8869], ["O", 0.0857, 0.2682, 0.5487], ["O", 0.6533, 0.0269, 0.9752], ["Y", 0.6934, 0.9561, 0.717], ["O", 0.0391, 0.725, 0.6905], ["O", 0.8991, 0.857, 0.6109], ["O", 0.0319, 0.1142, 0.6466], ["O", 0.2677, 0.2256, 0.7122], ["O", 0.0269, 0.3412, 0.4602], ["O", 0.5827, 0.4983, 0.9491], ["O", 0.2788, 0.7089, 0.5678], ["O", 0.0215, 0.5525, 0.5585], ["Al", 0.1524, 0.6477, 0.5297], ["O", 0.3045, 0.8952, 0.6383], ["O", 0.737, 0.7556, 0.6831], ["O", 0.2463, 0.4642, 0.662], ["O", 0.1494, 0.9845, 0.5676], ["O", 0.824, 0.5585, 0.7892], ["Al", 0.5699, 0.3549, 0.91], ["Y", 0.6778, 0.9402, 0.5744], ["Al", 0.1442, 0.6128, 0.793], ["O", 0.7098, 0.844, 0.7839], ["Al", 0.0511, 0.8537, 0.7333], ["O", 0.6541, 0.4733, 0.8652], ["Y", 0.8945, 0.5154, 0.718], ["O", 0.2458, 0.2539, 0.9744], ["O", 0.1818, 0.2045, 0.8409], ["Al", 0.8414, 0.7332, 0.8071], ["O", 0.5399, 0.2979, 0.6603], ["Al", 0.8951, 0.7425, 0.6543], ["O", 0.3483, 0.9591, 0.9758], ["O", 0.9015, 0.074, 0.5574], ["Al", 0.0109, 0.21, 0.8205], ["O", 0.6456, 0.1508, 0.5458], ["O", 0.363, 0.7236, 0.4818], ["Al", 0.3004, 0.8897, 0.5802], ["Al", 0.7978, 0.4306, 0.8301], ["Al", 0.9986, 0.0025, 0.6021], ["O", 0.9045, 0.1061, 0.8566], ["Al", 0.1066, 0.1032, 0.5242], ["O", 0.273, 0.1348, 0.4965], ["Y", 0.3062, 0.1449, 0.7812], ["O", 0.4429, 0.6859, 0.974], ["O", 0.5233, 0.2524, 0.9573], ["O", 0.1088, 0.7628, 0.4881], ["O", 0.479, 0.5866, 0.6478], ["Al", 0.5671, 0.8818, 0.8226], ["O", 0.3824, 0.4438, 0.4606], ["Al", 0.6986, 0.2136, 0.6487], ["Y", 0.4282, 0.5243, 0.829], ["Al", 0.3636, 0.8232, 0.7565], ["O", 0.4851, 0.1611, 0.4615], ["Y", 0.0961, 0.3226, 0.6205], ["O", 0.9338, 0.0354, 0.9518], ["O", 0.1758, 0.4893, 0.4968], ["O", 0.8477, 0.4865, 0.9747], ["O", 0.9159, 0.6315, 0.4605], ["O", 0.1541, 0.5419, 0.9742], ["Y", 0.5949, 0.3019, 0.7416], ["O", 0.4844, 0.4279, 0.571], ["O", 0.612, 0.0231, 0.8518], ["O", 0.6414, 0.5497, 0.4599], ["O", 0.0366, 0.1737, 0.7639], ["O", 0.9253, 0.97, 0.7172], ["O", 0.4487, 0.9723, 0.5628], ["O", 0.3194, 0.2515, 0.6114], ["Y", 0.1731, 0.374, 0.8874], ["O", 0.8397, 0.3812, 0.5264], ["Y", 0.2831, 0.702, 0.6705], ["O", 0.7801, 0.1944, 0.7019], ["Al", 0.8033, 0.2265, 0.554], ["O", 0.8336, 0.7285, 0.8639], ["O", 0.0127, 0.335, 0.6907], ["Y", 0.4773, 0.6229, 0.5346], ["O", 0.3084, 0.6631, 0.7737], ["O", 0.5684, 0.8567, 0.4601], ["O", 0.8823, 0.5654, 0.6433], ["O", 0.2001, 0.5453, 0.8437], ["Al", 0.5917, 0.6451, 0.6902], ["Al", 0.7255, 0.1506, 0.8466], ["O", 0.7465, 0.7518, 0.9756], ["Y", 0.6674, 0.6748, 0.9016], ["O", 0.9717, 0.2896, 0.945], ["Al", 0.9654, 0.1535, 0.7071], ["O", 0.6427, 0.0398, 0.6403], ["O", 0.0168, 0.7532, 0.7828], ["O", 0.7533, 0.2445, 0.4565], ["O", 0.8002, 0.301, 0.6088], ["O", 0.5111, 0.0914, 0.7281], ["O", 0.2241, 0.902, 0.7293], ["Al", 0.4256, 0.4119, 0.6298], ["O", 0.7314, 0.2752, 0.8033], ["Y", 0.7962, 0.5341, 0.5795], ["Y", 0.4357, 0.2041, 0.545], ["O", 0.1073, 0.4921, 0.7512], ["O", 0.6624, 0.5036, 0.7173], ["O", 0.4232, 0.3405, 0.7845]]}, "structure_after_r2scan": {"lattice_angstrom": [[8.708, 4.354, 0.0], [-4.354, 8.708, 0.0], [0.0, 0.0, 30.042]], "sites_fractional": [["Si", 0.9716, 0.9971, 0.4337], ["Si", 0.3257, 0.1096, 0.4445], ["Si", 0.2106, 0.4185, 0.4446], ["Si", 0.5086, 0.4982, 0.4285], ["Si", 0.4246, 0.7939, 0.4398], ["Si", 0.6986, 0.8991, 0.4287], ["Si", 0.6128, 0.2014, 0.4292], ["Si", 0.8927, 0.2957, 0.43], ["Si", 0.7855, 0.5942, 0.43], ["Si", 0.0645, 0.7026, 0.4399], ["C", 0.2521, 0.2529, 0.4064], ["C", 0.349, 0.9486, 0.4062], ["C", 0.4534, 0.6517, 0.3973], ["C", 0.5556, 0.3487, 0.395], ["C", 0.6506, 0.0497, 0.3949], ["C", 0.7458, 0.7468, 0.3954], ["C", 0.846, 0.4477, 0.3961], ["C", 0.9451, 0.1475, 0.3961], ["C", 0.0412, 0.8502, 0.4004], ["C", 0.1491, 0.5575, 0.4042], ["Si", 0.103, 0.1995, 0.3648], ["Si", 0.1985, 0.9, 0.3659], ["Si", 0.2976, 0.6029, 0.3641], ["Si", 0.3975, 0.2994, 0.3635], ["Si", 0.4956, 0.9989, 0.3631], ["Si", 0.5978, 0.6997, 0.3603], ["Si", 0.7011, 0.3994, 0.3596], ["Si", 0.7996, 0.0998, 0.3599], ["Si", 0.8986, 0.7988, 0.3614], ["Si", 0.0026, 0.5008, 0.3636], ["C", 0.15, 0.05, 0.3261], ["C", 0.45, 0.15, 0.3261], ["C", 0.35, 0.45, 0.3261], ["C", 0.65, 0.55, 0.3261], ["C", 0.55, 0.85, 0.3261], ["C", 0.85, 0.95, 0.3261], ["C", 0.75, 0.25, 0.3261], ["C", 0.05, 0.35, 0.3261], ["C", 0.95, 0.65, 0.3261], ["C", 0.25, 0.75, 0.3261], ["Si", 0.0, 0.0, 0.2899], ["Si", 0.3, 0.1, 0.2899], ["Si", 0.2, 0.4, 0.2899], ["Si", 0.5, 0.5, 0.2899], ["Si", 0.4, 0.8, 0.2899], ["Si", 0.7, 0.9, 0.2899], ["Si", 0.6, 0.2, 0.2899], ["Si", 0.9, 0.3, 0.2899], ["Si", 0.8, 0.6, 0.2899], ["Si", 0.1, 0.7, 0.2899], ["C", 0.25, 0.25, 0.2536], ["C", 0.35, 0.95, 0.2536], ["C", 0.45, 0.65, 0.2536], ["C", 0.55, 0.35, 0.2536], ["C", 0.65, 0.05, 0.2536], ["C", 0.75, 0.75, 0.2536], ["C", 0.85, 0.45, 0.2536], ["C", 0.95, 0.15, 0.2536], ["C", 0.05, 0.85, 0.2536], ["C", 0.15, 0.55, 0.2536], ["Si", 0.1, 0.2, 0.2174], ["Si", 0.2, 0.9, 0.2174], ["Si", 0.3, 0.6, 0.2174], ["Si", 0.4, 0.3, 0.2174], ["Si", 0.5, 1.0, 0.2174], ["Si", 0.6, 0.7, 0.2174], ["Si", 0.7, 0.4, 0.2174], ["Si", 0.8, 0.1, 0.2174], ["Si", 0.9, 0.8, 0.2174], ["Si", 1.0, 0.5, 0.2174], ["C", 0.15, 0.05, 0.1812], ["C", 0.45, 0.15, 0.1812], ["C", 0.35, 0.45, 0.1812], ["C", 0.65, 0.55, 0.1812], ["C", 0.55, 0.85, 0.1812], ["C", 0.85, 0.95, 0.1812], ["C", 0.75, 0.25, 0.1812], ["C", 0.05, 0.35, 0.1812], ["C", 0.95, 0.65, 0.1812], ["C", 0.25, 0.75, 0.1812], ["Si", 0.0, 0.0, 0.1449], ["Si", 0.3, 0.1, 0.1449], ["Si", 0.2, 0.4, 0.1449], ["Si", 0.5, 0.5, 0.1449], ["Si", 0.4, 0.8, 0.1449], ["Si", 0.7, 0.9, 0.1449], ["Si", 0.6, 0.2, 0.1449], ["Si", 0.9, 0.3, 0.1449], ["Si", 0.8, 0.6, 0.1449], ["Si", 0.1, 0.7, 0.1449], ["C", 0.25, 0.25, 0.1087], ["C", 0.35, 0.95, 0.1087], ["C", 0.45, 0.65, 0.1087], ["C", 0.55, 0.35, 0.1087], ["C", 0.65, 0.05, 0.1087], ["C", 0.75, 0.75, 0.1087], ["C", 0.85, 0.45, 0.1087], ["C", 0.95, 0.15, 0.1087], ["C", 0.05, 0.85, 0.1087], ["C", 0.15, 0.55, 0.1087], ["Si", 0.0967, 0.1984, 0.0709], ["Si", 0.1978, 0.901, 0.0722], ["Si", 0.3035, 0.5995, 0.0723], ["Si", 0.4041, 0.3008, 0.0713], ["Si", 0.4995, 0.0013, 0.0738], ["Si", 0.598, 0.7017, 0.074], ["Si", 0.6988, 0.3991, 0.0703], ["Si", 0.8036, 0.1008, 0.0702], ["Si", 0.9022, 0.7991, 0.0741], ["Si", 0.0002, 0.4984, 0.0735], ["C", 0.1441, 0.048, 0.033], ["C", 0.4505, 0.1471, 0.0371], ["C", 0.3602, 0.4531, 0.0328], ["C", 0.6469, 0.5566, 0.037], ["C", 0.549, 0.8514, 0.0385], ["C", 0.8546, 0.9428, 0.0368], ["C", 0.754, 0.251, 0.0294], ["C", 0.0497, 0.3527, 0.0355], ["C", 0.9535, 0.6496, 0.0387], ["C", 0.2509, 0.7495, 0.0376], ["Si", 0.0011, 0.9668, 0.996], ["Si", 0.2999, 0.104, 0.0008], ["Si", 0.2043, 0.3981, 0.0023], ["Si", 0.5045, 0.5338, 0.9946], ["Si", 0.3953, 0.816, 0.0033], ["Si", 0.7019, 0.8935, 0.0045], ["Si", 0.5988, 0.1736, 0.9973], ["Si", 0.9051, 0.3334, 0.9935], ["Si", 0.7995, 0.6112, 0.0059], ["Si", 0.1065, 0.6859, 0.0028], ["Al", 0.1849, 0.3429, 0.7136], ["O", 0.8301, 0.9421, 0.458], ["O", 0.6506, 0.669, 0.5623], ["O", 0.0558, 0.0536, 0.4736], ["O", 0.7226, 0.2209, 0.8998], ["Al", 0.0263, 0.3873, 0.5196], ["Al", 0.8877, 0.1549, 0.9147], ["O", 0.0604, 0.82, 0.9748], ["O", 0.4182, 0.9022, 0.7991], ["O", 0.5385, 0.7037, 0.8511], ["O", 0.9724, 0.3485, 0.847], ["O", 0.4959, 0.7523, 0.713], ["Y", 0.3921, 0.0525, 0.6704], ["O", 0.4108, 0.3679, 0.8847], ["O", 0.1113, 0.2517, 0.5488], ["O", 0.6545, 0.0255, 0.9759], ["Y", 0.7016, 0.9217, 0.7179], ["O", 0.054, 0.6989, 0.6899], ["O", 0.901, 0.8253, 0.6108], ["O", 0.039, 0.0743, 0.6488], ["O", 0.2764, 0.1912, 0.7152], ["O", 0.0251, 0.3414, 0.4603], ["O", 0.58, 0.4925, 0.9482], ["O", 0.2765, 0.6773, 0.5675], ["O", 0.0102, 0.5412, 0.5546], ["Al", 0.1453, 0.634, 0.5288], ["O", 0.3098, 0.8509, 0.6404], ["O", 0.7514, 0.72, 0.6846], ["O", 0.2558, 0.4236, 0.6623], ["O", 0.158, 0.9542, 0.569], ["O", 0.8392, 0.5346, 0.7888], ["Al", 0.5767, 0.3436, 0.9103], ["Y", 0.6711, 0.8967, 0.5771], ["Al", 0.1558, 0.5863, 0.7897], ["O", 0.7211, 0.8164, 0.7854], ["Al", 0.0651, 0.8283, 0.7326], ["O", 0.6669, 0.4557, 0.8657], ["Y", 0.8997, 0.4791, 0.7174], ["O", 0.2463, 0.2524, 0.9745], ["O", 0.189, 0.1807, 0.8416], ["Al", 0.8572, 0.7083, 0.8069], ["O", 0.5433, 0.2619, 0.6641], ["Al", 0.9075, 0.7096, 0.6545], ["O", 0.3488, 0.9576, 0.976], ["O", 0.9275, 0.0571, 0.5584], ["Al", 0.0178, 0.1861, 0.8216], ["O", 0.6544, 0.106, 0.5469], ["O", 0.3724, 0.7187, 0.4835], ["Al", 0.3037, 0.8534, 0.5826], ["Al", 0.8094, 0.4105, 0.8304], ["Al", 0.006, 0.9674, 0.6031], ["O", 0.9087, 0.0892, 0.8586], ["Al", 0.1106, 0.0791, 0.5266], ["O", 0.2818, 0.0987, 0.4977], ["Y", 0.3181, 0.1142, 0.7841], ["O", 0.4429, 0.683, 0.9741], ["O", 0.5253, 0.2486, 0.9578], ["O", 0.1161, 0.7557, 0.4877], ["O", 0.4869, 0.5488, 0.6516], ["Al", 0.5774, 0.8566, 0.8229], ["O", 0.3864, 0.4441, 0.4606], ["Al", 0.6988, 0.1765, 0.6508], ["Y", 0.4432, 0.501, 0.8277], ["Al", 0.3759, 0.8001, 0.7554], ["O", 0.4851, 0.1618, 0.4617], ["Y", 0.1129, 0.274, 0.622], ["O", 0.9361, 0.0315, 0.9524], ["O", 0.1819, 0.4766, 0.498], ["O", 0.8465, 0.4841, 0.9748], ["O", 0.9173, 0.6349, 0.4594], ["O", 0.1541, 0.5415, 0.9748], ["Y", 0.6007, 0.2695, 0.7425], ["O", 0.4789, 0.3905, 0.5733], ["O", 0.6184, 0.0026, 0.8503], ["O", 0.645, 0.5472, 0.4591], ["O", 0.0371, 0.148, 0.7653], ["O", 0.9328, 0.9388, 0.7189], ["O", 0.4521, 0.9363, 0.5663], ["O", 0.3297, 0.2031, 0.6152], ["Y", 0.1851, 0.3569, 0.8854], ["O", 0.8504, 0.3447, 0.5301], ["Y", 0.2931, 0.6598, 0.6745], ["O", 0.7851, 0.1605, 0.7031], ["Al", 0.8066, 0.1913, 0.5562], ["O", 0.8528, 0.7006, 0.8638], ["O", 0.0203, 0.2989, 0.6907], ["Y", 0.4659, 0.584, 0.5334], ["O", 0.315, 0.6346, 0.7651], ["O", 0.5704, 0.8585, 0.4597], ["O", 0.8929, 0.533, 0.6434], ["O", 0.2172, 0.5248, 0.8403], ["Al", 0.6029, 0.6144, 0.6918], ["Al", 0.7305, 0.1316, 0.8474], ["O", 0.7477, 0.7497, 0.9757], ["Y", 0.6844, 0.6576, 0.9017], ["O", 0.9699, 0.2858, 0.9456], ["Al", 0.9697, 0.1208, 0.7088], ["O", 0.6425, 0.0028, 0.643], ["O", 0.0322, 0.7285, 0.7822], ["O", 0.7516, 0.2463, 0.4561], ["O", 0.7939, 0.2652, 0.6105], ["O", 0.5199, 0.0559, 0.7321], ["O", 0.237, 0.8854, 0.7297], ["Al", 0.4306, 0.3735, 0.6327], ["O", 0.7402, 0.256, 0.8041], ["Y", 0.7952, 0.5005, 0.5808], ["Y", 0.4416, 0.1638, 0.5475], ["O", 0.1133, 0.4609, 0.7503], ["O", 0.6702, 0.4723, 0.7196], ["O", 0.4321, 0.3124, 0.7858]]}, "definitions": "The barrier for holes is the channel's valence edge less the insulator's, and that for electrons is the insulator's conduction edge less the channel's. By our own rule, the glass's valence edge passes over one filled level for every 20 anions, which in oxides usually puts it 0.2 to 0.7 eV under the highest, and with nitrogen can put it further. Its conduction edge passes over up to as many empty levels that are spread over fewer than ten atoms.", "run_times": ["r²SCAN and HSE06 on the channel's crystal in our DFT code (8 atoms): 9 s on 16 vCPUs (AMD EPYC).", "melt, quench and vibrations of the glass with PET-MAD, 6 runs (110 atoms): 780 to 2,327 s each on 4 vCPUs (AMD EPYC, Intel Xeon).", "r²SCAN relaxation of the glass in our DFT code, 6 runs (110 atoms): 88 to 298 s each on 16 vCPUs (AMD EPYC, Intel Xeon).", "levels of the glass in our DFT code, once with HSE06 and twice with dielectric-dependent PBE0, 6 runs (110 atoms): 151 to 569 s each on 16 vCPUs (AMD EPYC).", "melt and quench of the insulator on the channel with PET-MAD, 10 runs (240 atoms): 718 to 1,574 s each on 16 vCPUs (AMD EPYC, Intel Xeon).", "r²SCAN relaxation of the stack in our DFT code, 10 runs (240 atoms): 72 to 208 s each on 16 vCPUs (AMD EPYC, Intel Xeon)."]}